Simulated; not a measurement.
{"formula": "(NH4)2S2O8", "space_group": "P2_1/c", "property": "Bader charges", "method": {"name": "r²SCAN+rVV10, with Bader's analysis of the density", "program": "our DFT code", "known_error": "In our tests on over 100 crystals, our DFT code's and VASP's mean charges of an element differed by 0.01 e in the median, and by about 0.3 e at most, in perchlorates, where our DFT code's match a calculation with all the electrons."}, "notes": ["Sites are numbered by element in the order of the structure's list, and are given only where an element's atoms differ by 0.05 e or more.", "A Bader charge is not an oxidation state: in a salt it's usually smaller, and in an alloy it also counts how the atoms share the space.", "Our own script averages the atoms' charges, and gives any maximum of the density on a bond between two like atoms of a non-metal or metalloid to those atoms.", "The remaining notes are on the crystal's structure and ground state.", "In a crystal of molecules, the gap in r²SCAN+rVV10 was typically 35 to 45% narrower than by G₀W₀ in our tests."], "structure": {"cell": {"a": 6.157, "b": 7.791, "c": 9.379, "beta": 126.75}, "sites": [["N", "4e", 0.0678, 0.1121, 0.3403], ["H", "4e", 0.0459, 0.7085, 0.2476], ["H", "4e", 0.0582, 0.5159, 0.1739], ["H", "4e", 0.1939, 0.0627, 0.3133], ["H", "4e", 0.1774, 0.1569, 0.4686], ["S", "4e", 0.4253, 0.6503, 0.6388], ["O", "4e", 0.2404, 0.5921, 0.6747], ["O", "4e", 0.291, 0.1602, 0.7073], ["O", "4e", 0.3369, 0.7045, 0.0203], ["O", "4e", 0.4087, 0.0193, 0.0253]], "relaxed_in": "r²SCAN+rVV10", "starting_structure": "a measured one from the Crystallography Open Database"}, "values": {"mean_charges_e": {"N": -1.15, "H": 0.51, "S": 3.96, "O": -1.21}, "charges_of_unlike_sites_e": {"O1": -1.38, "O2": -1.4, "O3": -1.39, "O4": -0.67}, "mean_basin_volumes_Å3": {"N": 14.1, "H": 2.5, "S": 3.9, "O": 15.5}}, "ground_state": {"method": "r²SCAN+rVV10", "program": "our DFT code", "energy_above_hull_meV_per_atom": 126, "magnetic_order": "none"}, "run_times": {"this_property": ["Our DFT code, r²SCAN+rVV10 single point with Bader charges (40 atoms, 112 k-points): 16 s on 16 vCPUs (AMD EPYC)."]}}